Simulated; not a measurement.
{"material": "amorphous LuTaO₄ on Ge", "family": "amorphous insulators on silicon, germanium and other cubic channels", "design": {"channel": "Ge", "host": "Lu", "guest": "Ta", "share": 0.5, "nitrogen": 0}, "what": "one periodic stack of amorphous LuTaO₄ and Ge(001), with two interfaces", "formula": "Lu20Ta20Ge88O96", "method": "A stack is periodic, with two abrupt interfaces on Ge(001), and has no native oxide, interlayer, hydrogen or fixed charge. The insulator has just enough extra anions to take the electrons of the faces' cut bonds. The insulator was melted and quenched between the faces by the learned potential PET-MAD, with every mass set to 25 u, under restraints that keep the channel whole, its back bonds free of anions, the anions apart and the film unpolarised. Then r²SCAN relaxed it for up to about eight steps at one k-point, with the channel's inner planes held, and lined up the two sides by the potentials at their atoms. The insulator's edges are medians over 6 cells of the glass alone, which PET-MAD quenched and r²SCAN relaxed. They are from PBE0 with 1/ε∞ of exact exchange, in one snapshot of PET-MAD's zero-point and 300 K vibrations. The channel's edges are HSE06's at r²SCAN's lattice, with the valence edge raised as spin–orbit coupling raises r²SCAN's. The code is our DFT code, but for the channel's lattice and spin–orbit shift and the glass's ε∞, which are VASP's.", "check_against_measurements": {"summary": "This method failed its check, against internal photoemission from one group on 12 channels and photoemission from seven groups on silicon. Between channels, a change in the insulator's conduction edge over the channel's valence edge was 0.68 eV off (root mean square), where 0.5 was allowed and predicting no change gives 0.70. A change of insulator was 0.69 eV off for electrons, against 0.64, and 0.87 for holes, against 0.92. Without silica, both were about twice as far off as predicting no change. Against internal photoemission, the conduction edges of insulators other than silica lay 0.5 eV too low on silicon, on average, and 0.5 eV too high on germanium. Barriers for holes were 0.7 eV too high on average, and Al₂O₃'s and HfO₂'s on silicon 0.9 to 2.3 eV too high. Nine of the alloy channels weren't compared, SiGe among them. The channel's gap, which the barrier for electrons subtracts, is unchecked, as are the density, the permittivity and the bonds.", "properties": {}}, "caveats": ["The potential feels no long-range field, and it sets where the ions near the interface end up, and so the interface's dipole. Melting eight pairs again in r²SCAN moved their mean barriers by up to 0.7 eV, and the standard errors leave that out.", "A stack has a gap if r²SCAN gives it over 0.3 eV at its one k-point. The others are averaged in, and the mean is unsound if they are the majority.", "By our own rule, a cell is partly crystallised if its cations' strongest Bragg peak is over half a perfect crystal's. Glassy ones have 0.15 to 0.4 of it, and some lie between.", "The hybrid's gaps of these glasses can miss those of real films by about 2 eV either way. Silica's is 9.9 eV against a measured 8.9 (Afanas'ev and Stesmans, 2000)."], "this_stack": {"electron_barrier_ev": 2.197, "hole_barrier_ev": 3.154, "r2scan_gap_at_one_k_point_ev": 0.88}, "mean_of_all_stacks": {"electron_barrier_ev": 2.409, "hole_barrier_ev": 2.942, "percent_with_a_gap": 100.0}, "partly_crystallised": false, "strongest_bragg_peak_of_the_cations": 0.238, "mean_atom_of_the_channel_faces": {"bonds_to_insulator_anions": 2.125, "bonds_to_insulator_cations": 0.0, "bonds_along_the_face": 0.0, "share_with_under_four_bonds": 0.0}, "largest_force_left_ev_angstrom": 0.14, "quench_ps": 14.1, "structure_from_learned_potential": {"lattice_angstrom": [[11.361, 0.0, 0.0], [0.0, 11.361, 0.0], [0.0, 0.0, 30.593]], "sites_fractional": [["Ge", 0.028, 0.0209, 0.4664], ["Ge", 0.2231, 0.2461, 0.4674], ["Ge", 0.0178, 0.519, 0.4618], ["Ge", 0.221, 0.7477, 0.4664], ["Ge", 0.5223, 0.0278, 0.4586], ["Ge", 0.7376, 0.2329, 0.464], ["Ge", 0.5153, 0.5162, 0.4693], ["Ge", 0.7089, 0.7418, 0.4642], ["Ge", 0.1205, 0.3751, 0.4152], ["Ge", 0.3721, 0.1404, 0.4198], ["Ge", 0.1185, 0.8786, 0.416], ["Ge", 0.372, 0.6284, 0.4235], ["Ge", 0.6284, 0.3825, 0.4206], ["Ge", 0.882, 0.1252, 0.4197], ["Ge", 0.6215, 0.8812, 0.4129], ["Ge", 0.8662, 0.6343, 0.4224], ["Ge", 0.9966, 0.2499, 0.3707], ["Ge", 0.2537, 0.0036, 0.373], ["Ge", 0.9946, 0.75, 0.3723], ["Ge", 0.2532, 0.5024, 0.3732], ["Ge", 0.5023, 0.257, 0.3729], ["Ge", 0.7569, 0.0024, 0.3714], ["Ge", 0.4939, 0.7489, 0.3721], ["Ge", 0.7532, 0.5024, 0.3733], ["Ge", 0.125, 0.125, 0.3249], ["Ge", 0.375, 0.375, 0.3249], ["Ge", 0.125, 0.625, 0.3249], ["Ge", 0.375, 0.875, 0.3249], ["Ge", 0.625, 0.125, 0.3249], ["Ge", 0.875, 0.375, 0.3249], ["Ge", 0.625, 0.625, 0.3249], ["Ge", 0.875, 0.875, 0.3249], ["Ge", 0.0, 0.0, 0.2785], ["Ge", 0.25, 0.25, 0.2785], ["Ge", 0.0, 0.5, 0.2785], ["Ge", 0.25, 0.75, 0.2785], ["Ge", 0.5, 0.0, 0.2785], ["Ge", 0.75, 0.25, 0.2785], ["Ge", 0.5, 0.5, 0.2785], ["Ge", 0.75, 0.75, 0.2785], ["Ge", 0.125, 0.375, 0.2321], ["Ge", 0.375, 0.125, 0.2321], ["Ge", 0.125, 0.875, 0.2321], ["Ge", 0.375, 0.625, 0.2321], ["Ge", 0.625, 0.375, 0.2321], ["Ge", 0.875, 0.125, 0.2321], ["Ge", 0.625, 0.875, 0.2321], ["Ge", 0.875, 0.625, 0.2321], ["Ge", 0.0, 0.25, 0.1857], ["Ge", 0.25, 0.0, 0.1857], ["Ge", 0.0, 0.75, 0.1857], ["Ge", 0.25, 0.5, 0.1857], ["Ge", 0.5, 0.25, 0.1857], ["Ge", 0.75, 0.0, 0.1857], ["Ge", 0.5, 0.75, 0.1857], ["Ge", 0.75, 0.5, 0.1857], ["Ge", 0.125, 0.125, 0.1393], ["Ge", 0.375, 0.375, 0.1393], ["Ge", 0.125, 0.625, 0.1393], ["Ge", 0.375, 0.875, 0.1393], ["Ge", 0.625, 0.125, 0.1393], ["Ge", 0.875, 0.375, 0.1393], ["Ge", 0.625, 0.625, 0.1393], ["Ge", 0.875, 0.875, 0.1393], ["Ge", 0.0081, 0.9976, 0.0912], ["Ge", 0.2518, 0.2468, 0.0928], ["Ge", 0.0096, 0.4939, 0.0922], ["Ge", 0.2588, 0.7372, 0.0906], ["Ge", 0.5086, 0.9932, 0.0932], ["Ge", 0.7551, 0.2454, 0.0897], ["Ge", 0.5062, 0.4955, 0.0905], ["Ge", 0.7485, 0.7488, 0.0931], ["Ge", 0.1494, 0.3826, 0.0433], ["Ge", 0.3773, 0.1134, 0.0507], ["Ge", 0.1298, 0.8621, 0.0453], ["Ge", 0.4091, 0.6367, 0.0413], ["Ge", 0.6243, 0.3634, 0.0406], ["Ge", 0.9009, 0.1365, 0.0436], ["Ge", 0.6374, 0.8783, 0.0435], ["Ge", 0.8745, 0.6192, 0.0513], ["Ge", 0.025, 0.2724, 0.9901], ["Ge", 0.2804, 0.969, 0.0032], ["Ge", 0.9767, 0.7564, 0.0026], ["Ge", 0.3126, 0.4778, 0.9963], ["Ge", 0.4783, 0.2378, 0.998], ["Ge", 0.7943, 0.9848, 0.0021], ["Ge", 0.5219, 0.7934, 0.9805], ["Ge", 0.7699, 0.4898, 1.0], ["O", 0.2665, 0.0507, 0.9541], ["O", 0.7208, 0.117, 0.737], ["O", 0.7342, 0.8811, 0.7013], ["O", 0.4781, 0.1251, 0.7588], ["Lu", 0.0078, 0.4783, 0.8245], ["O", 0.4699, 0.941, 0.5023], ["Ta", 0.691, 0.7743, 0.6558], ["O", 0.0574, 0.1505, 0.9555], ["O", 0.5831, 0.8678, 0.934], ["O", 0.1002, 0.8901, 0.9394], ["Lu", 0.2397, 0.9683, 0.8146], ["O", 0.9661, 0.9339, 0.6174], ["O", 0.992, 0.8129, 0.7184], ["O", 0.6651, 0.0295, 0.5586], ["Lu", 0.6511, 0.4378, 0.6241], ["Ta", 0.3078, 0.9907, 0.5401], ["Ta", 0.4549, 0.6993, 0.7234], ["O", 0.0806, 0.9074, 0.8542], ["Ta", 0.4008, 0.6344, 0.901], ["O", 0.1294, 0.6197, 0.4878], ["O", 0.8231, 0.0461, 0.817], ["O", 0.5125, 0.1348, 0.9543], ["Lu", 0.389, 0.3193, 0.5558], ["O", 0.1136, 0.3584, 0.7303], ["O", 0.8964, 0.3945, 0.9801], ["Lu", 0.0759, 0.0923, 0.6266], ["O", 0.2473, 0.4875, 0.6803], ["Lu", 0.0932, 0.7398, 0.8928], ["O", 0.5698, 0.0874, 0.8721], ["O", 0.4004, 0.9129, 0.5829], ["O", 0.6631, 0.5631, 0.8562], ["O", 0.8053, 0.2312, 0.603], ["Lu", 0.807, 0.2036, 0.6827], ["O", 0.1509, 0.1113, 0.4858], ["O", 0.5928, 0.6688, 0.6953], ["O", 0.6972, 0.4959, 0.7561], ["O", 0.4717, 0.4431, 0.516], ["O", 0.8073, 0.4563, 0.5843], ["O", 0.5371, 0.7135, 0.7822], ["O", 0.6041, 0.3302, 0.8187], ["O", 0.8908, 0.7863, 0.8897], ["Lu", 0.2227, 0.4072, 0.8884], ["Ta", 0.8998, 0.9127, 0.8505], ["O", 0.7275, 0.3729, 0.6808], ["O", 0.359, 0.6935, 0.6689], ["Ta", 0.6621, 0.1579, 0.9171], ["O", 0.1969, 0.0335, 0.58], ["O", 0.2731, 0.6283, 0.5802], ["O", 0.6459, 0.3173, 0.9273], ["O", 0.5579, 0.2806, 0.589], ["Lu", 0.1605, 0.5009, 0.5487], ["O", 0.7814, 0.2022, 0.8747], ["Lu", 0.5571, 0.5082, 0.8024], ["O", 0.2238, 0.1044, 0.7646], ["O", 0.2932, 0.5319, 0.9416], ["O", 0.7206, 0.6104, 0.6297], ["O", 0.1879, 0.1619, 0.6866], ["Ta", 0.8945, 0.5967, 0.6157], ["Ta", 0.9699, 0.5046, 0.9344], ["O", 0.923, 0.5053, 0.6743], ["O", 0.1688, 0.9094, 0.6597], ["O", 0.0681, 0.6691, 0.636], ["O", 0.9972, 0.2463, 0.664], ["O", 0.6519, 0.104, 0.6521], ["Ta", 0.9381, 0.2016, 0.8395], ["Lu", 0.0866, 0.4097, 0.6571], ["Lu", 0.8733, 0.8623, 0.5577], ["Lu", 0.576, 0.8698, 0.556], ["O", 0.4766, 0.5007, 0.6211], ["O", 0.397, 0.5537, 0.752], ["O", 0.7288, 0.8239, 0.5119], ["Lu", 0.7247, 0.3918, 0.8682], ["O", 0.2431, 0.8522, 0.5088], ["O", 0.9353, 0.5526, 0.7638], ["O", 0.9205, 0.6838, 0.5654], ["O", 0.8902, 0.4815, 0.8827], ["O", 0.5186, 0.6516, 0.9495], ["Lu", 0.8425, 0.9663, 0.7491], ["O", 0.3825, 0.8712, 0.9736], ["O", 0.1829, 0.8249, 0.7765], ["O", 0.3869, 0.5045, 0.8636], ["O", 0.0496, 0.6677, 0.8267], ["O", 0.2566, 0.4057, 0.6008], ["O", 0.3475, 0.3242, 0.7339], ["Lu", 0.5754, 0.0016, 0.7097], ["Ta", 0.0596, 0.7251, 0.7693], ["Ta", 0.1168, 0.0346, 0.915], ["O", 0.2014, 0.4386, 0.8084], ["O", 0.9658, 0.9588, 0.5118], ["O", 0.0214, 0.2299, 0.5746], ["Ta", 0.912, 0.3384, 0.5575], ["O", 0.0181, 0.4668, 0.5943], ["Ta", 0.2456, 0.4623, 0.7495], ["O", 0.2481, 0.0621, 0.8759], ["O", 0.8673, 0.7428, 0.6527], ["O", 0.283, 0.742, 0.8918], ["O", 0.6051, 0.6385, 0.4872], ["Ta", 0.3419, 0.1607, 0.7264], ["O", 0.0137, 0.1517, 0.7871], ["O", 0.3765, 0.3411, 0.9747], ["O", 0.8061, 0.2737, 0.5145], ["O", 0.4248, 0.8602, 0.7248], ["O", 0.7077, 0.8497, 0.851], ["O", 0.1565, 0.6061, 0.7441], ["O", 0.5121, 0.7244, 0.8681], ["O", 0.2379, 0.3476, 0.5115], ["O", 0.9909, 0.4361, 0.5114], ["Ta", 0.6624, 0.1551, 0.5956], ["O", 0.6223, 0.1364, 0.4799], ["Ta", 0.3277, 0.5539, 0.63], ["O", 0.4049, 0.069, 0.6788], ["Lu", 0.4234, 0.9925, 0.9106], ["O", 0.6197, 0.9471, 0.779], ["O", 0.8959, 0.3014, 0.735], ["O", 0.7909, 0.5721, 0.95], ["Ta", 0.0572, 0.1945, 0.7269], ["O", 0.7559, 0.0627, 0.9536], ["O", 0.8665, 0.3392, 0.818], ["O", 0.9557, 0.0683, 0.7064], ["O", 0.4193, 0.9251, 0.8373], ["O", 0.0223, 0.6585, 0.9574], ["Lu", 0.3568, 0.8955, 0.6528], ["Lu", 0.6367, 0.1476, 0.8025], ["O", 0.3714, 0.1427, 0.5325], ["Ta", 0.5599, 0.8435, 0.8209], ["O", 0.8711, 0.8581, 0.981], ["Lu", 0.6948, 0.7083, 0.9012], ["O", 0.9216, 0.8416, 0.7956], ["O", 0.0841, 0.379, 0.9452], ["O", 0.0655, 0.2904, 0.8606], ["O", 0.719, 0.8285, 0.598], ["Ta", 0.0302, 0.8168, 0.6578], ["O", 0.9625, 0.0638, 0.8825], ["Ta", 0.8352, 0.4556, 0.7282], ["O", 0.5493, 0.8671, 0.6492], ["O", 0.0983, 0.5395, 0.89]]}, "structure_after_r2scan": {"lattice_angstrom": [[11.361, 0.0, 0.0], [0.0, 11.361, 0.0], [0.0, 0.0, 30.593]], "sites_fractional": [["Ge", 0.0208, 0.0215, 0.465], ["Ge", 0.2153, 0.2446, 0.4662], ["Ge", 0.0124, 0.5204, 0.462], ["Ge", 0.2143, 0.748, 0.4678], ["Ge", 0.5111, 0.025, 0.4593], ["Ge", 0.7291, 0.2327, 0.4618], ["Ge", 0.5143, 0.5173, 0.4653], ["Ge", 0.7046, 0.745, 0.4668], ["Ge", 0.115, 0.3767, 0.4153], ["Ge", 0.3669, 0.1408, 0.42], ["Ge", 0.1152, 0.8778, 0.4163], ["Ge", 0.3679, 0.6318, 0.4241], ["Ge", 0.6249, 0.3823, 0.4181], ["Ge", 0.8779, 0.1279, 0.4192], ["Ge", 0.6167, 0.8816, 0.4146], ["Ge", 0.8633, 0.6387, 0.4237], ["Ge", 0.9949, 0.2498, 0.3698], ["Ge", 0.2517, 0.0025, 0.3727], ["Ge", 0.9938, 0.749, 0.3717], ["Ge", 0.2516, 0.5026, 0.3731], ["Ge", 0.4997, 0.2537, 0.3719], ["Ge", 0.7541, 0.0002, 0.3715], ["Ge", 0.4932, 0.7482, 0.3719], ["Ge", 0.7539, 0.5034, 0.3727], ["Ge", 0.125, 0.125, 0.3249], ["Ge", 0.375, 0.375, 0.3249], ["Ge", 0.125, 0.625, 0.3249], ["Ge", 0.375, 0.875, 0.3249], ["Ge", 0.625, 0.125, 0.3249], ["Ge", 0.875, 0.375, 0.3249], ["Ge", 0.625, 0.625, 0.3249], ["Ge", 0.875, 0.875, 0.3249], ["Ge", 0.0, 0.0, 0.2785], ["Ge", 0.25, 0.25, 0.2785], ["Ge", 0.0, 0.5, 0.2785], ["Ge", 0.25, 0.75, 0.2785], ["Ge", 0.5, 0.0, 0.2785], ["Ge", 0.75, 0.25, 0.2785], ["Ge", 0.5, 0.5, 0.2785], ["Ge", 0.75, 0.75, 0.2785], ["Ge", 0.125, 0.375, 0.2321], ["Ge", 0.375, 0.125, 0.2321], ["Ge", 0.125, 0.875, 0.2321], ["Ge", 0.375, 0.625, 0.2321], ["Ge", 0.625, 0.375, 0.2321], ["Ge", 0.875, 0.125, 0.2321], ["Ge", 0.625, 0.875, 0.2321], ["Ge", 0.875, 0.625, 0.2321], ["Ge", 0.0, 0.25, 0.1857], ["Ge", 0.25, 0.0, 0.1857], ["Ge", 0.0, 0.75, 0.1857], ["Ge", 0.25, 0.5, 0.1857], ["Ge", 0.5, 0.25, 0.1857], ["Ge", 0.75, 0.0, 0.1857], ["Ge", 0.5, 0.75, 0.1857], ["Ge", 0.75, 0.5, 0.1857], ["Ge", 0.125, 0.125, 0.1393], ["Ge", 0.375, 0.375, 0.1393], ["Ge", 0.125, 0.625, 0.1393], ["Ge", 0.375, 0.875, 0.1393], ["Ge", 0.625, 0.125, 0.1393], ["Ge", 0.875, 0.375, 0.1393], ["Ge", 0.625, 0.625, 0.1393], ["Ge", 0.875, 0.875, 0.1393], ["Ge", 0.0047, 0.9995, 0.0918], ["Ge", 0.2496, 0.2494, 0.0934], ["Ge", 0.0081, 0.4943, 0.0925], ["Ge", 0.2561, 0.7393, 0.0907], ["Ge", 0.5074, 0.9938, 0.0938], ["Ge", 0.7543, 0.2449, 0.0905], ["Ge", 0.504, 0.498, 0.0901], ["Ge", 0.7465, 0.7499, 0.0932], ["Ge", 0.144, 0.3809, 0.0427], ["Ge", 0.375, 0.1155, 0.0522], ["Ge", 0.1239, 0.8631, 0.0453], ["Ge", 0.4011, 0.6368, 0.0406], ["Ge", 0.6212, 0.3613, 0.0411], ["Ge", 0.8966, 0.1363, 0.0436], ["Ge", 0.6308, 0.8764, 0.043], ["Ge", 0.8722, 0.6182, 0.0514], ["Ge", 0.0175, 0.2726, 0.991], ["Ge", 0.2726, 0.9756, 0.0056], ["Ge", 0.9721, 0.7541, 0.0025], ["Ge", 0.3043, 0.4774, 0.9966], ["Ge", 0.4736, 0.2382, 0.9991], ["Ge", 0.7893, 0.9818, 0.0043], ["Ge", 0.5064, 0.7891, 0.9827], ["Ge", 0.7677, 0.4854, 0.0014], ["O", 0.2533, 0.0577, 0.9568], ["O", 0.7149, 0.1182, 0.7382], ["O", 0.7142, 0.8872, 0.6974], ["O", 0.4799, 0.1415, 0.7584], ["Lu", 0.9933, 0.4698, 0.8194], ["O", 0.4549, 0.9365, 0.502], ["Ta", 0.6902, 0.7878, 0.647], ["O", 0.037, 0.1476, 0.9562], ["O", 0.5668, 0.8615, 0.9347], ["O", 0.0879, 0.8861, 0.9384], ["Lu", 0.2367, 0.9283, 0.8207], ["O", 0.9808, 0.9342, 0.6163], ["O", 0.9773, 0.8211, 0.7155], ["O", 0.6054, 0.0579, 0.5575], ["Lu", 0.6353, 0.4649, 0.6233], ["Ta", 0.2903, 0.9973, 0.5402], ["Ta", 0.4752, 0.6831, 0.72], ["O", 0.0628, 0.8856, 0.8491], ["Ta", 0.3875, 0.6324, 0.9013], ["O", 0.1269, 0.6159, 0.4881], ["O", 0.8212, 0.0391, 0.8146], ["O", 0.5056, 0.1349, 0.9554], ["Lu", 0.3872, 0.3197, 0.5506], ["O", 0.0887, 0.3685, 0.7357], ["O", 0.8908, 0.3891, 0.9805], ["Lu", 0.0531, 0.1127, 0.6229], ["O", 0.2391, 0.4736, 0.6798], ["Lu", 0.0781, 0.7318, 0.8916], ["O", 0.5602, 0.0864, 0.8738], ["O", 0.3826, 0.9269, 0.5835], ["O", 0.6607, 0.556, 0.8604], ["O", 0.7963, 0.2231, 0.6037], ["Lu", 0.7809, 0.2143, 0.682], ["O", 0.1469, 0.1074, 0.485], ["O", 0.612, 0.656, 0.6892], ["O", 0.656, 0.4984, 0.7589], ["O", 0.4697, 0.4408, 0.511], ["O", 0.7936, 0.4556, 0.5834], ["O", 0.536, 0.7103, 0.7812], ["O", 0.5895, 0.33, 0.8245], ["O", 0.8802, 0.7776, 0.8888], ["Lu", 0.2095, 0.4052, 0.8851], ["Ta", 0.8911, 0.9013, 0.8474], ["O", 0.6884, 0.3793, 0.6807], ["O", 0.36, 0.6779, 0.6727], ["Ta", 0.6578, 0.1517, 0.9185], ["O", 0.1852, 0.0492, 0.5816], ["O", 0.2403, 0.6323, 0.5853], ["O", 0.6505, 0.3106, 0.9307], ["O", 0.5505, 0.3029, 0.5913], ["Lu", 0.148, 0.4946, 0.5499], ["O", 0.775, 0.1897, 0.8742], ["Lu", 0.5336, 0.5098, 0.8117], ["O", 0.2521, 0.0631, 0.7753], ["O", 0.2822, 0.5304, 0.9417], ["O", 0.7097, 0.6383, 0.6113], ["O", 0.1681, 0.1534, 0.6976], ["Ta", 0.8837, 0.5991, 0.6088], ["Ta", 0.9613, 0.4997, 0.9337], ["O", 0.866, 0.527, 0.6728], ["O", 0.179, 0.8681, 0.6617], ["O", 0.0487, 0.6491, 0.6419], ["O", 0.9908, 0.2772, 0.6627], ["O", 0.6233, 0.1148, 0.6542], ["Ta", 0.9299, 0.1905, 0.8363], ["Lu", 0.0492, 0.4619, 0.6714], ["Lu", 0.8756, 0.8636, 0.5581], ["Lu", 0.5641, 0.8796, 0.5586], ["O", 0.4677, 0.5283, 0.6145], ["O", 0.3871, 0.5524, 0.7527], ["O", 0.7204, 0.8201, 0.517], ["Lu", 0.7203, 0.384, 0.8705], ["O", 0.2279, 0.8525, 0.5108], ["O", 0.9027, 0.5536, 0.762], ["O", 0.9277, 0.6829, 0.56], ["O", 0.8871, 0.4703, 0.8814], ["O", 0.5026, 0.649, 0.9494], ["Lu", 0.8392, 0.9684, 0.7436], ["O", 0.3717, 0.8768, 0.9758], ["O", 0.1712, 0.8046, 0.7738], ["O", 0.3785, 0.4992, 0.8645], ["O", 0.0338, 0.6574, 0.8235], ["O", 0.2672, 0.4065, 0.5951], ["O", 0.3161, 0.3132, 0.7421], ["Lu", 0.5655, 0.0127, 0.7136], ["Ta", 0.0394, 0.717, 0.7665], ["Ta", 0.1069, 0.0337, 0.9178], ["O", 0.1919, 0.4494, 0.809], ["O", 0.9547, 0.9652, 0.5111], ["O", 0.0081, 0.2289, 0.5703], ["Ta", 0.8969, 0.3387, 0.5564], ["O", 0.0046, 0.463, 0.5976], ["Ta", 0.2402, 0.4624, 0.7497], ["O", 0.2359, 0.0429, 0.8777], ["O", 0.8618, 0.7525, 0.6426], ["O", 0.2707, 0.7414, 0.8889], ["O", 0.6095, 0.631, 0.4856], ["Ta", 0.3274, 0.1454, 0.7328], ["O", 0.0008, 0.1508, 0.7803], ["O", 0.3742, 0.3434, 0.9765], ["O", 0.7925, 0.2759, 0.5137], ["O", 0.4568, 0.8452, 0.7166], ["O", 0.6997, 0.844, 0.8517], ["O", 0.1238, 0.5934, 0.7371], ["O", 0.5032, 0.7089, 0.866], ["O", 0.229, 0.3478, 0.5097], ["O", 0.9794, 0.4387, 0.5122], ["Ta", 0.6414, 0.1674, 0.5975], ["O", 0.6177, 0.1321, 0.4767], ["Ta", 0.3142, 0.5489, 0.6289], ["O", 0.3862, 0.051, 0.6854], ["Lu", 0.417, 0.9916, 0.9129], ["O", 0.6036, 0.9521, 0.7817], ["O", 0.8644, 0.3195, 0.7324], ["O", 0.7848, 0.5635, 0.9501], ["Ta", 0.029, 0.2138, 0.7219], ["O", 0.7483, 0.0545, 0.9549], ["O", 0.852, 0.3269, 0.8172], ["O", 0.9289, 0.0845, 0.6968], ["O", 0.4173, 0.9132, 0.8425], ["O", 0.0132, 0.6543, 0.9571], ["Lu", 0.3603, 0.8773, 0.6524], ["Lu", 0.63, 0.1506, 0.8047], ["O", 0.361, 0.1433, 0.5286], ["Ta", 0.5552, 0.8381, 0.8213], ["O", 0.8634, 0.8538, 0.9826], ["Lu", 0.6854, 0.7034, 0.9028], ["O", 0.9007, 0.83, 0.7915], ["O", 0.0762, 0.3747, 0.9442], ["O", 0.0579, 0.2829, 0.8565], ["O", 0.7261, 0.8942, 0.6002], ["Ta", 0.0286, 0.8117, 0.6567], ["O", 0.9624, 0.0554, 0.8793], ["Ta", 0.7896, 0.4679, 0.7269], ["O", 0.534, 0.8165, 0.6276], ["O", 0.0877, 0.5373, 0.8892]]}, "definitions": "The barrier for holes is the channel's valence edge less the insulator's, and that for electrons is the insulator's conduction edge less the channel's. By our own rule, the glass's valence edge passes over one filled level for every 20 anions, which in oxides usually puts it 0.2 to 0.7 eV under the highest, and with nitrogen can put it further. Its conduction edge passes over up to as many empty levels that are spread over fewer than ten atoms.", "run_times": ["r²SCAN and HSE06 on the channel's crystal in our DFT code (8 atoms): 44 s on 16 vCPUs (Intel Xeon).", "melt, quench and vibrations of the glass with PET-MAD, 6 runs (96 atoms): 1,146 to 2,656 s each on 4 vCPUs (AMD EPYC, Intel Xeon).", "r²SCAN relaxation of the glass in our DFT code, 6 runs (96 atoms): 163 to 670 s each on 16 vCPUs (AMD EPYC, Intel Xeon).", "levels of the glass in our DFT code, once with HSE06 and twice with dielectric-dependent PBE0, 6 runs (96 atoms): 315 to 1,113 s each on 16 vCPUs (AMD EPYC, Intel Xeon).", "melt and quench of the insulator on the channel with PET-MAD, 10 runs (224 atoms): 514 to 1,207 s each on 16 vCPUs (AMD EPYC, Intel Xeon).", "r²SCAN relaxation of the stack in our DFT code, 10 runs (224 atoms): 328 to 553 s each on 16 vCPUs (AMD EPYC, Intel Xeon)."]}